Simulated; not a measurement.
{"series": "Splitting the dimer of AlH2Z, in the gas", "what_changes": "the ligand Z", "about": "These values are gathered from the members' own records, and the series may have further members that aren't given here. A pair of members is compared in the methods that have both. The methods disagree on it if two put it in opposite orders, each by more than any stated margin, and it's otherwise too close to tell if one is within that margin. Signs are counted likewise. A percentage is null where the mean size is within the margin. Agreement between methods doesn't show that they're right.", "quantities": [{"quantity": "the reaction's enthalpy at 298 K, in kJ/mol", "methods_and_checks": ["Single points, in Gaussian bases, on PBE0-D3(BJ) structures, with shared vibrational and spin–orbit terms. CCSD(T) is in a triple-zeta basis, with MP2's correction to quadruple zeta. A member may never have been made. The check that follows covers only the members that are marked as within it. On 20 measured enthalpies of splitting dimers (halides of Li, Na, K, Al, Ga, In, Sn and Fe, and Al2Me6), ωB97M-V is off by a mean of 5 kJ/mol (3.1%), and passes the marks that were set beforehand."], "members": [{"member": "AlH3 (Z = H)", "note": "The dimer is bridged by 2 H.", "ωB97M-V": 140.9, "PBE0-D3(BJ)": 155.5, "r²SCAN-D4": 159.4, "ωB97M(2)": 142.3, "CCSD(T)": 145.0}, {"member": "AlH2Me (Z = Me)", "note": "The dimer is bridged by 2 H.", "ωB97M-V": 140.3, "PBE0-D3(BJ)": 154.7, "r²SCAN-D4": 157.6, "ωB97M(2)": 142.2, "CCSD(T)": 145.2}, {"member": "AlH2Et (Z = Et)", "note": "The dimer is bridged by 2 H.", "ωB97M-V": 142.8, "PBE0-D3(BJ)": 157.2, "r²SCAN-D4": 159.5, "ωB97M(2)": 143.9, "CCSD(T)": 147.3}, {"member": "AlH2(vinyl) (Z = vinyl, vinyl)", "note": "The dimer is bridged by 2 H.", "ωB97M-V": 128.2, "PBE0-D3(BJ)": 143.2, "r²SCAN-D4": 145.5, "ωB97M(2)": 129.9, "CCSD(T)": 133.6}, {"member": "AlH2F (Z = F)", "note": "The dimer is bridged by 2 F.", "ωB97M-V": 180.6, "PBE0-D3(BJ)": 178.8, "r²SCAN-D4": 188.3, "ωB97M(2)": 178.0, "CCSD(T)": 184.4}, {"member": "AlH2Cl (Z = Cl)", "note": "The dimer is bridged by 1 H and 1 Cl.", "ωB97M-V": 122.7, "PBE0-D3(BJ)": 133.5, "r²SCAN-D4": 134.5, "ωB97M(2)": 122.7, "CCSD(T)": 125.1}, {"member": "AlH2Br (Z = Br)", "note": "The dimer is bridged by 1 Br and 1 H.", "ωB97M-V": 120.5, "PBE0-D3(BJ)": 132.3, "r²SCAN-D4": 131.6, "ωB97M(2)": 120.2, "CCSD(T)": 123.3}, {"member": "AlH2I (Z = I)", "note": "The dimer is bridged by 2 H.", "ωB97M-V": 118.1, "PBE0-D3(BJ)": 133.3, "r²SCAN-D4": 133.7, "ωB97M(2)": 120.1, "CCSD(T)": 124.3}, {"member": "AlH2(NH2) (Z = NH2, amido)", "note": "The dimer is bridged by 2 NH2.", "ωB97M-V": 232.9, "PBE0-D3(BJ)": 242.5, "r²SCAN-D4": 241.4, "ωB97M(2)": 233.6, "CCSD(T)": 235.9}, {"member": "AlH2(NMe2) (Z = NMe2, dimethylamido)", "note": "The dimer is bridged by 2 NMe2.", "ωB97M-V": 228.9, "PBE0-D3(BJ)": 230.1, "r²SCAN-D4": 227.6, "ωB97M(2)": 227.3, "CCSD(T)": 229.3}, {"member": "AlH2(NEtMe) (Z = NEtMe, ethylmethylamido)", "note": "The dimer is bridged by 2 NEtMe.", "ωB97M-V": 233.2, "PBE0-D3(BJ)": 234.4, "r²SCAN-D4": 231.5, "ωB97M(2)": 229.8, "CCSD(T)": 231.1}, {"member": "AlH2(NEt2) (Z = NEt2, diethylamido)", "note": "The dimer is bridged by 2 NEt2.", "ωB97M-V": 238.0, "PBE0-D3(BJ)": 238.9, "r²SCAN-D4": 235.3, "ωB97M(2)": 233.0, "CCSD(T)": 233.7}, {"member": "AlH2(OH) (Z = OH, hydroxo)", "note": "The dimer is bridged by 2 OH.", "ωB97M-V": 229.7, "PBE0-D3(BJ)": 232.0, "r²SCAN-D4": 237.1, "ωB97M(2)": 228.0, "CCSD(T)": 234.1}, {"member": "AlH2(OMe) (Z = OMe, methoxo)", "note": "The dimer is bridged by 2 OMe.", "ωB97M-V": 243.3, "PBE0-D3(BJ)": 243.5, "r²SCAN-D4": 247.4, "ωB97M(2)": 242.2, "CCSD(T)": 248.6}, {"member": "AlH2(OEt) (Z = OEt, ethoxo)", "note": "The dimer is bridged by 2 OEt.", "ωB97M-V": 247.3, "PBE0-D3(BJ)": 247.7, "r²SCAN-D4": 252.0, "ωB97M(2)": 244.7, "CCSD(T)": 251.3}, {"member": "AlH2(OiPr) (Z = OiPr, isopropoxo)", "note": "The dimer is bridged by 2 OiPr.", "ωB97M-V": 253.8, "PBE0-D3(BJ)": 254.3, "r²SCAN-D4": 257.8, "ωB97M(2)": 248.7, "CCSD(T)": 255.0}, {"member": "AlH2(OtBu) (Z = OtBu, tert-butoxo)", "note": "The dimer is bridged by 2 OtBu.", "ωB97M-V": 261.5, "PBE0-D3(BJ)": 262.0, "r²SCAN-D4": 264.4, "ωB97M(2)": 255.9, "CCSD(T)": 261.6}, {"member": "AlH2(SH) (Z = SH, sulfanyl)", "note": "The dimer is bridged by 2 SH.", "ωB97M-V": 154.6, "PBE0-D3(BJ)": 168.0, "r²SCAN-D4": 162.8, "ωB97M(2)": 153.0, "CCSD(T)": 153.2}, {"member": "AlH2(SMe) (Z = SMe, methanethiolato)", "note": "The dimer is bridged by 2 SMe.", "ωB97M-V": 180.6, "PBE0-D3(BJ)": 193.9, "r²SCAN-D4": 188.8, "ωB97M(2)": 179.6, "CCSD(T)": 179.8}], "agreement": {"margin": 4.0, "all methods": {"on_each_member's_sign": {"agree": 19, "disagree": 0}, "on_each_pair's_order": {"agree": 150, "disagree": 2, "too_close_to_tell": 19}}, "PBE0-D3(BJ) against ωB97M-V": {"on_each_member's_sign": {"agree": 19, "disagree": 0}, "on_each_pair's_order": {"agree": 156, "disagree": 0, "too_close_to_tell": 15}, "mean_difference": 7.26, "mean_absolute_difference_as_percent_of_the_mean_size": 3.9, "mean_absolute_difference_in_changes_between_members_as_percent_of_their_mean_size": 12.2}, "r²SCAN-D4 against ωB97M-V": {"on_each_member's_sign": {"agree": 19, "disagree": 0}, "on_each_pair's_order": {"agree": 152, "disagree": 1, "too_close_to_tell": 18}, "mean_difference": 8.33, "mean_absolute_difference_as_percent_of_the_mean_size": 4.7, "mean_absolute_difference_in_changes_between_members_as_percent_of_their_mean_size": 12.7}, "ωB97M(2) against ωB97M-V": {"on_each_member's_sign": {"agree": 19, "disagree": 0}, "on_each_pair's_order": {"agree": 154, "disagree": 0, "too_close_to_tell": 17}, "mean_difference": -1.2, "mean_absolute_difference_as_percent_of_the_mean_size": 1.1, "mean_absolute_difference_in_changes_between_members_as_percent_of_their_mean_size": 4.6}, "CCSD(T) against ωB97M-V": {"on_each_member's_sign": {"agree": 19, "disagree": 0}, "on_each_pair's_order": {"agree": 153, "disagree": 0, "too_close_to_tell": 18}, "mean_difference": 2.31, "mean_absolute_difference_as_percent_of_the_mean_size": 1.7, "mean_absolute_difference_in_changes_between_members_as_percent_of_their_mean_size": 5.5}}}]}